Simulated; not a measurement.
{"formula": "CaPaWO6", "space_group": "P-31c", "property": "magnetic ground state among collinear orders", "method": {"name": "r²SCAN", "program": "dft", "known_error": "On insulators without a U in our tests, it told rightly whether a magnet has a net moment or is an antiferromagnet in 124 of 135, missed measured ordered moments by 0.4 μB on average, and gave an order to 9 of 22 that really have none. Its competing phases and elements may have used any of our builds. Put on one zero, their energies agreed within 0.13 meV per atom in nine of ten, but about one magnetic run in fifty ended in another state."}, "notes": ["The moments are spins alone, and a site's is that within a sphere whose radius is about 0.4 of its atom's shortest bond. That holds only a third to three quarters of a 4d or 5d ion's spin.", "The values with spin–orbit coupling rest on a further run, with no atom moved and the spins started along c. All the others leave it out.", "Few compounds of Pa have been made, so a missing competing phase is likelier than usual.", "The magnetic orders were compared without spin–orbit coupling, which is strong on W, and can change which is lowest."], "caution": "Some of these results are doubtful; see the notes after them.", "structure": {"cell": {"a": 5.601, "c": 9.426}, "sites": [["Ca", "2b", 0, 0, 0], ["Pa", "2c", "1/3", "2/3", 0.25], ["W", "2d", "2/3", "1/3", 0.25], ["O", "12i", 0.0288, 0.3744, 0.6398]], "relaxed_in": "r²SCAN", "starting_structure": "a calculated one from the Alexandria database"}, "values": {"magnetic_order": "ferromagnetic", "kind_of_order_is_decided_in_this_method": false, "net_moment_μB_per_formula_unit": 1.0, "magnetisation_T": 0.091, "site_moments_μB": {"Pa": 0.17, "W": 0.36}, "with_spin_orbit": {"sizes_of_spin_moments_μB": {"Pa": 0.14, "W": 0.34}, "net_spin_moment_μB_per_formula_unit": 0.93}, "without_it_on_the_same_k_points": {"sizes_of_spin_moments_μB": {"Pa": 0.17, "W": 0.36}, "net_spin_moment_μB_per_formula_unit": 1.0}, "list_of_orders": [{"order": "parallel spins", "energy_meV_per_magnetic_atom": 0}, {"order": "spins opposed in half of the Pa–W pairs at 4.71 Å, none of the W–W pairs at 5.60 Å and half at 5.72 Å", "energy_meV_per_magnetic_atom": 0.5}, {"order": "spins opposed in all of the Pa–W pairs at 4.71 Å, none of the W–W pairs at 5.60 Å and all at 5.72 Å", "energy_meV_per_magnetic_atom": 1.1}]}, "ground_state": {"method": "r²SCAN", "program": "dft", "energy_above_hull_meV_per_atom": 183}, "notes_on_the_results": {"notes": ["By their coarse meshes of k-points, the list's energies can be several meV off.", "The magnetic order is undecided, since the lowest states are too close to rank with confidence. One of them has opposed spins and no net moment, and the values are for another.", "This is the lowest state found from 15 collinear starts. The list's distances and energies, per W, are from rougher runs with fewer k-points, on the structure relaxed from parallel spins. With the full k-points, and relaxed only where that promised a gain, the best other state lies 0.5 meV per W higher. The list leaves out further states, from +7.5 up.", "Without a U, the gap in r²SCAN of a compound with moments on an open d shell can be several times too narrow."]}}